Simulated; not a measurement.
{"formula": "LiH2PO3", "space_group": "Pna2_1", "property": "electronic permittivity and Born charges", "method": {"name": "HSE06 perturbation theory, with the ions held, on the structure from r²SCAN", "program": "dft", "known_error": "In our tests of HSE06 on 19 crystals without moments, the electronic permittivity was typically 2% from the measured one, and at worst 35% too low, but no tested crystal was molecular or hydrogen-bonded."}, "notes": ["The indices and the reflectance, at normal incidence, hold well below the gap and above the vibrations, and the polarisability is by Clausius and Mossotti's relation. A single permittivity is a mean over directions, and the single index and the reflectance follow from the mean electronic permittivity. The principal indices are listed lowest first, and the birefringence is their spread.", "Tensors have x along a and y in the plane of a and b, and a Born tensor is that of the atom at its site's listed position, with a row for each direction of the field. An element's sites are numbered in the structure's order.", "The structure's stability wasn't tested in HSE06.", "The remaining notes are on the crystal's structure and ground state.", "The gap in r²SCAN is typically 20 to 30% too narrow, by our tests."], "structure": {"cell": {"a": 11.033, "b": 5.048, "c": 5.154}, "sites": [["Li", "4a", 0.0796, 0.0141, 0], ["H", "4a", 0.1282, 0.5762, 0.396], ["H", "4a", 0.1599, 0.5013, 0.8632], ["P", "4a", 0.1537, 0.32, 0.4836], ["O", "4a", 0.0693, 0.1218, 0.3614], ["O", "4a", 0.1229, 0.3337, 0.7852], ["O", "4a", 0.2124, 0.771, 0.9414]], "relaxed_in": "r²SCAN", "starting_structure": "a calculated one from the Materials Project"}, "values": {"electronic_permittivity": 2.29, "refractive_index": 1.51, "principal_refractive_indices": [1.505, 1.509, 1.523], "birefringence": 0.019, "reflectance_below_the_gap": 0.042, "electronic_polarisability_Å3_per_formula_unit": 5.14, "electronic_permittivity_tensor": [[2.28, 0, 0], [0, 2.32, 0], [0, 0, 2.26]], "born_charges_e": [{"site": "Li", "mean": 1.09, "tensor": [[1.16, 0.03, 0.05], [0, 1.03, 0.05], [-0.05, -0.05, 1.06]]}, {"site": "H1", "mean": -0.17, "tensor": [[-0.16, 0, -0.03], [0.03, -0.18, -0.05], [0, 0, -0.17]]}, {"site": "H2", "mean": 0.83, "tensor": [[0.6, 0.56, 0.24], [0.43, 1.3, 0.43], [0.3, 0.63, 0.6]]}, {"site": "P", "mean": 2.68, "tensor": [[2.94, 0.27, 0.05], [-0.05, 2.17, 0.53], [-0.2, 0.33, 2.94]]}, {"site": "O1", "mean": -1.43, "tensor": [[-1.55, -0.48, -0.19], [-0.37, -1.46, -0.3], [-0.19, -0.31, -1.29]]}, {"site": "O2", "mean": -1.45, "tensor": [[-0.99, -0.32, 0], [-0.13, -1.35, -0.42], [0.07, -0.3, -2.02]]}, {"site": "O3", "mean": -1.54, "tensor": [[-2.0, -0.34, -0.15], [-0.43, -1.5, -0.21], [-0.31, -0.31, -1.12]]}]}, "measured": ["Measured on LiH2PO3 (phase not stated): refractive index 1.539 (single crystal, at 644 nm, middle principal value).", "Measured on LiH2PO3 (phase not stated): refractive index 1.537 (single crystal, at 579 nm, least principal value).", "Measured on LiH2PO3 (phase not stated): refractive index 1.571 (single crystal, at 1060 nm, greatest principal value)."], "ground_state": {"method": "r²SCAN", "program": "dft", "energy_above_hull_meV_per_atom": 2, "magnetic_order": "none"}, "run_times": {"this_property": ["HSE06 single point (28 atoms, 8 k-points): 11 s on 16 vCPUs (AMD EPYC).", "HSE06 DFPT permittivity and Born charges with their ground state (28 atoms, 8 k-points, further k-points of its own for the field's response): 39 s on 16 vCPUs (AMD EPYC).", "Together these used 13 vCPU-minutes."]}}